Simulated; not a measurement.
{"formula": "Ni2CoTeO6", "space_group": "R3", "property": "a calculation that gave no result", "of": {"calculation": "a switching path"}, "method": {"name": "a switching path, for the crystal as relaxed in r²SCAN+U (U = 2.4 eV on Ni and 2.3 eV on Co)", "program": "The DFT code for the ground state"}, "notes": ["The remaining notes are on the crystal's structure and ground state.", "In our tests on oxides, the gap in r²SCAN with a U missed measured ones by 0.5 eV on average, and was about as often too wide as too narrow.", "r²SCAN+U can choose the wrong magnetic order, or give one to a crystal that really has none."], "structure": {"cell": {"a": 5.141, "c": 13.855}, "sites": [["Ni", "3a", 0, 0, 0], ["Ni", "3a", 0, 0, 0.4914], ["Co", "3a", 0, 0, 0.2054], ["Te", "3a", 0, 0, 0.6925], ["O", "9b", 0.0029, 0.7087, 0.6014], ["O", "9b", 0.028, 0.3372, 0.7619]], "relaxed_in": "r²SCAN+U (U = 2.4 eV on Ni and 2.3 eV on Co)", "starting_structure": "a calculated one from the Alexandria database"}, "ground_state": {"method": "r²SCAN+U", "program": "dft", "energy_above_hull_meV_per_atom": 0, "magnetic_order": "antiferromagnetic"}, "notes_on_the_results": {"notes": ["The polarisation would be the change from a reference, a non-polar structure halfway to the reversed crystal, and each one that DFT was given couldn't be relaxed, or changed too far as it relaxed. The search found only far references, which take a large shear, or a shift of over 1.2 Å for some atom or 0.56 Å as a root mean square. A real crystal may well not switch by so long a route."]}, "run_times": {"this_calculation": ["The learned potential PET-OMat, screening of polarisation-switching paths (20 atoms, 2 paths): 27 s on 4 vCPUs (AMD EPYC).", "r²SCAN+U relaxation, 8 runs (20 atoms, spin-polarised): from 73 s (192 k-points, 5 steps) to 7.4 min (48 k-points, 24 steps) on 16 vCPUs (Intel Xeon), summing to 25 min.", "r²SCAN+U single point, 4 runs (20 atoms, spin-polarised): from 43 s (420 k-points) to 7.0 min (448 k-points) on 16 vCPUs, summing to 15 min.", "r²SCAN+U relaxation, with its SCF unconverged, 2 runs (20 atoms, 60 k-points, spin-polarised, 4 steps): 2.9 to 6.8 min each on 16 vCPUs.", "r²SCAN+U relaxation, unconverged (20 atoms, 60 k-points, spin-polarised, 30 steps): 1.8 h on 16 vCPUs (Intel Xeon).", "r²SCAN+U relaxation, stopped by an error (20 atoms, 60 k-points, spin-polarised, 30 steps): 1.7 h on 16 vCPUs (Intel Xeon).", "Together these used 68 vCPU-hours."]}}